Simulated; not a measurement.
{"formula": "Pd8Si", "space_group": "I4/mmm", "property": "electric field gradients and quadrupole couplings", "method": {"name": "r²SCAN", "program": "our DFT code", "known_error": "In our tests on 74 crystals, 83 quadrupole couplings of various elements lay typically 10% from the measured ones, and within 25% four times in five, though small ones can be far off."}, "notes": ["The gradients are for atoms at rest. Vzz is the tensor's principal value of largest size. A coupling is the size of eQVzz/h, for the isotope's tabulated quadrupole moment Q (Stone, IAEA, INDC(NDS)-0833, 2021). A site's number counts its element's sites in the structure's order."], "caution": "Some of these results are doubtful; see the notes after them.", "structure": {"cell": {"a": 8.187, "c": 3.903}, "sites": [["Pd", "8h", 0.3378, 0.3378, 0], ["Pd", "8i", 0.3278, 0, 0], ["Si", "2a", 0, 0, 0]], "relaxed_in": "r²SCAN", "starting_structure": "a calculated one from the Alexandria database"}, "values": {"sites": {"Pd1": {"Vzz_1e21_V_per_m2": -2.73, "asymmetry": 0.38, "Vzz_axis": "at right angles to c", "isotope": "105Pd", "quadrupole_coupling_size_MHz": 43.6, "highest_NQR_line_MHz": 12.7}, "Pd2": {"Vzz_1e21_V_per_m2": 1.7, "asymmetry": 0.56, "Vzz_axis": "at right angles to c (along its bonds to Pd and Si)", "isotope": "105Pd", "quadrupole_coupling_size_MHz": 27.1, "highest_NQR_line_MHz": 7.72}, "Si": {"Vzz_1e21_V_per_m2": 0.36, "asymmetry": 0.0}}}, "ground_state": {"method": "r²SCAN", "program": "our DFT code", "energy_above_hull_meV_per_atom": 83, "magnetic_order": "none"}, "notes_on_the_results": {"notes": ["At Pd1, a coarser mesh of k-points changes the gradient by 5%.", "At Pd2, a coarser mesh of k-points changes the gradient by 10%.", "By Löwdin's projections, Pd1's d orbitals hold 9.30 electrons, and dxy + dx²−y² − (dxz + dyz)/2 − dz² is −0.01, with z along the axis of Vzz; Pd2's d orbitals hold 9.31 electrons, and dxy + dx²−y² − (dxz + dyz)/2 − dz² is 0.00, with z along the axis of Vzz. These counts move charge from anions to cations, so they compare only between sites with like neighbours, and to about 0.03 electron. A positive imbalance makes Vzz more positive, but uneven p orbitals, which aren't counted, often outweigh it.", "The gradient at Pd1 and Pd2 is what is left of large parts that cancel. In our repeats of gradients over 0.3 × 10²¹ V/m² that passed our other checks, our DFT code's and VASP's sizes differed by over a quarter at 3 of 36 sites of Pd and 12 of 55 of Pt.", "At Si, a coarser mesh of k-points may change the gradient by up to a quarter, or by 0.04 × 10²¹ V/m² where it is small."]}, "run_times": {"this_property": ["Our DFT code, r²SCAN single point with electric field gradients (9 atoms, 3,000 k-points): 16 s on 16 vCPUs (AMD EPYC).", "Our DFT code, r²SCAN single point with electric field gradients (9 atoms, 1,536 k-points): 34 s on 4 vCPUs (AMD EPYC).", "Our DFT code, r²SCAN single point (9 atoms, 648 k-points): 22 s on 4 vCPUs (AMD EPYC).", "Together these used 8.0 vCPU-minutes."]}}